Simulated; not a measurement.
{"formula": "Cs2PoOF4", "space_group": "Cmcm", "property": "orbital make-up of the electronic states", "method": {"name": "r²SCAN, with Löwdin's projections of the states", "program": "our DFT code", "known_error": "In our tests on 61 crystals, our DFT code and VASP agreed within 0.05 eV on a centre and 1 point on a share nine times in ten, but another choice of orbitals often changes a share by 10 to 60% of itself, and typically moves a centre by 0.1 eV, or by 0.3 for an early metal's d and 0.7 for a metal's p."}, "notes": ["Our DFT code projects the states on free atoms' orbitals, made orthogonal by Löwdin's method, and our own script averages over energy, so counts and shares are approximate.", "A shell's centre is the mean energy of the middle 80% of its filled states, over all its element's atoms, and its marks are the means around their 10% and 90% points. Its count includes its share of the bonds, so a formally empty shell has one too.", "What a shell has below the lowest energy that is counted, as in the 2s bands of N, O and F, is left out, so its count can be short.", "Energies are from the valence-band top, and states are counted down to −12 eV, or −17 for Cs 5p. A shell may have gaps between its marks, so its centre is a mean and needn't be a level. Weight in a distant band can pull a mark far out, and the centre too.", "The shares of the highest filled and the lowest empty state are means over any states that are degenerate with them. Those within 0.3 eV can differ, since a flatter band nearby can outweigh that state.", "The rest of the states lies in shells that aren't named, such as most elements' outer s, or in no orbital, as between the atoms. Most metals' empty p shells aren't projected on, so their neighbours' counts and shares take in part of that weight.", "The empty d shell of Cs isn't projected on, so the other atoms' shares take in part of that weight.", "These states are calculated without spin–orbit coupling, which would split Cs 5p and Po 6p.", "The remaining notes are on the crystal's structure and ground state.", "Nearly all the compounds of Po from which the hull is built are copies of like elements' compounds, so a missing competing phase is likelier than usual.", "Without spin–orbit coupling, the gap in r²SCAN of a compound of Pb, Bi or Po can be far wider than the real one, as it is in PbTe and Bi₂Te₃.", "With spin–orbit coupling a gap in r²SCAN is usually too narrow, so it needn't be nearer the real one than the gap without."], "structure": {"cell": {"a": 6.885, "b": 14.626, "c": 7.241}, "sites": [["Cs", "4c", 0, 0.0588, 0.25], ["Cs", "4c", 0, 0.7447, 0.25], ["Po", "4c", 0, 0.3919, 0.25], ["O", "4c", 0, 0.2623, 0.25], ["F", "16h", 0.2265, 0.3922, 0.0419]], "relaxed_in": "r²SCAN", "starting_structure": "a guess, made by putting other elements into another crystal's structure, with its cell estimated from like compounds, by learned potentials and a fit to DFT's volumes"}, "values": {"filled_shells": {"Cs 5p": {"electrons_per_atom": 6.0, "centre_eV": -5.82, "lower_mark_eV": -6.2, "upper_mark_eV": -4.7}, "Po 6p": {"electrons_per_atom": 1.7, "centre_eV": -3.43, "lower_mark_eV": -6.1, "upper_mark_eV": -0.5}, "O 2p": {"electrons_per_atom": 5.0, "centre_eV": -0.48, "lower_mark_eV": -2.9, "upper_mark_eV": 0.0}, "F 2p": {"electrons_per_atom": 5.7, "centre_eV": -2.62, "lower_mark_eV": -4.5, "upper_mark_eV": -1.6}}, "shares_within_0.3_eV_of_the_valence_band_top_percent": {"O 2p": 85, "F 2p": 9, "Po 6p": 3, "the rest": 3}, "shares_within_0.3_eV_of_the_conduction_band_bottom_percent": {"Po 6p": 53, "F 2p": 13, "O 2p": 10, "the rest": 25}, "shares_of_the_highest_filled_state_percent": {"O 2p": 85, "F 2p": 9, "Po 6p": 3, "the rest": 4}, "shares_of_the_lowest_empty_state_percent": {"Po 6p": 47, "F 2p": 12, "O 2p": 10, "the rest": 32}}, "ground_state": {"method": "r²SCAN", "program": "our DFT code", "energy_above_hull_meV_per_atom": 9, "magnetic_order": "none"}, "notes_on_the_results": {"notes": ["The highest energy at which Cs 5p holds most of the states is −5.43 eV, and the next band begins 0.85 eV above that."]}, "run_times": {"this_property": ["Our DFT code, r²SCAN single point with density of states (16 atoms, 4×4×4 k-mesh, 648-point k-mesh for the density of states): 31 s on 16 vCPUs (AMD EPYC)."]}}